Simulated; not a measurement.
{"formula": "TiNbAu6", "space_group": "C2/m", "property": "orbital make-up of the electronic states", "method": {"name": "r²SCAN, with Löwdin's projections of the states", "program": "our DFT code", "known_error": "In our tests on 61 crystals, our DFT code and VASP agreed within 0.05 eV on a centre and 1 point on a share nine times in ten, but another choice of orbitals often changes a share by 10 to 60% of itself, and typically moves a centre by 0.1 eV, or by 0.3 for an early metal's d and 0.7 for a metal's p."}, "notes": ["Our DFT code projects the states on free atoms' orbitals, made orthogonal by Löwdin's method, and our own script averages over energy, so counts and shares are approximate.", "A shell's centre is the mean energy of the middle 80% of its filled states, over all its element's atoms, and its marks are the means around their 10% and 90% points. Its count includes its share of the bonds, so a formally empty shell has one too.", "Energies are from the Fermi level, and states are counted down to −12 eV, or −17 for Ti 3d and Nb 4d. A shell may have gaps between its marks, so its centre is a mean and needn't be a level. Weight in a distant band can pull a mark far out, and the centre too.", "Densities of states are of both spins, and are converged to about 5%, except beside narrow peaks and in dips. Those at the Fermi level are averaged over about 0.1 eV, so beside a steep edge they take in its tail.", "The rest of the states lies in shells that aren't named, such as most elements' outer s, or in no orbital, as between the atoms. Most metals' empty p shells aren't projected on, so their neighbours' counts and shares take in part of that weight.", "These states are calculated without spin–orbit coupling, which would split Au 5d."], "caution": "The crystal's structure or ground state is in some doubt; see the notes after the results.", "values": {"filled_shells": {"Ti 3d": {"electrons_per_atom": 2.9, "centre_eV": -1.97, "lower_mark_eV": -6.1, "upper_mark_eV": -0.2}, "Nb 4d": {"electrons_per_atom": 4.4, "centre_eV": -2.62, "lower_mark_eV": -6.7, "upper_mark_eV": -0.3}, "Au 5d": {"electrons_per_atom": 9.6, "centre_eV": -4.95, "lower_mark_eV": -6.7, "upper_mark_eV": -3.0}}, "states_at_the_fermi_level_per_eV_per_atom": 0.51, "mean_states_per_eV_per_atom_in_ranges_from_the_fermi_level": {"−1.5 to 0 eV": 0.57, "−0.3 to 0 eV": 0.56, "0 to 0.3 eV": 0.51, "0 to 1.5 eV": 0.89}, "shares_at_the_fermi_level_percent": {"Ti 3d": 36, "Nb 4d": 32, "Au 5d": 15, "the rest": 17}, "states_at_the_fermi_level_per_eV_per_atom_of_its_element": {"Ti 3d": 1.46, "Nb 4d": 1.32, "Au 5d": 0.1}}, "structure": {"cell": {"a": 8.652, "b": 4.285, "c": 8.647, "beta": 120.72}, "sites": [["Ti", "2a", 0, 0, 0], ["Nb", "2d", 0, 0.5, 0.5], ["Au", "4i", 0.1239, 0, 0.372], ["Au", "4i", 0.2492, 0, 0.7489], ["Au", "4i", 0.3742, 0, 0.1226]], "relaxed_in": "r²SCAN", "starting_structure": "a calculated one from the Alexandria database"}, "ground_state": {"method": "r²SCAN", "program": "our DFT code", "energy_above_hull_meV_per_atom": 83, "magnetic_order": "antiferromagnetic"}, "notes_on_the_results": {"notes": ["Within 1.5 eV of the Fermi level the density of states, per eV and atom and averaged over about 0.1 eV, is highest (1.32) at +1.00 eV. Within 1.5 eV of the Fermi level it is lowest (0.30) at the lower end of that range.", "The remaining notes are on the crystal's structure and ground state.", "Only some starts reach its moments, and DFT often gives such a metal moments that the real one lacks, so this one's may not be real."]}, "run_times": {"this_property": ["Our DFT code, r²SCAN single point with density of states (16 atoms, 200 k-points, 1,215-point k-mesh for the density of states, spin-polarised): 2.5 min on 16 vCPUs (AMD EPYC)."]}}